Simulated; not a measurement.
{"series": "N(CH3)2*, on the clean faces of conductors", "what_changes": "the face", "about": "These values are gathered from the members' own records, and the series may have further members that aren't given here. A pair of members is compared in the methods that have both. The methods disagree on it if two put it in opposite orders, each by more than any stated margin, and it's otherwise too close to tell if one is within that margin. Signs are counted likewise. A percentage is null where the mean size is within the margin. Agreement between methods doesn't show that they're right.", "quantities": [{"quantity": "the energy of 2 CH4(g) + NH3(g) → N(CH3)2* + 2.5 H2(g), in eV", "methods_and_checks": ["Plane-wave PAW DFT. rev-vdW-DF2 made the structures and vibrations, from starts that learned potentials proposed, and r²SCAN+rVV10, optB88-vdW and RPBE are single points on those structures. optB88-vdW is close kin to rev-vdW-DF2, so their agreement shows little, and RPBE has no dispersion, so it binds large fragments too weakly. A star marks what is adsorbed. Each fragment is alone in its cell on a clean face, where a film that grows is crowded and rough. Energies are electronic, with no zero-point energy unless they say so. Against 9 binding energies of H, O and small molecules on Ru, Rh and Ir, derived from measurements, the mean absolute error was 0.33 eV (29% of the mean size) in rev-vdW-DF2, 0.49 (43%) in r²SCAN+rVV10, 0.33 (29%) in optB88-vdW and 0.29 (25%) in RPBE. In rev-vdW-DF2, all of them were too strong. RPBE's error is mostly that of NH₃ and two alkanes, which it binds too weakly or not at all. In rev-vdW-DF2, 7 differences between them of over 0.2 eV (0.61 on average) were 25% off, and 100% had the right sign. So rev-vdW-DF2 missed our pass mark (0.2 eV and 25%, with differences under 50% off and 85% right in sign). Trends between faces are barely tested. No measured case had a halogen, a precursor or a large ligand, or was on Mo or a compound."], "members": [{"member": "Al₃Sc(111)", "rev-vdW-DF2": 1.1, "r²SCAN+rVV10": 1.32, "optB88-vdW": 1.0, "RPBE": 2.19}, {"member": "Al₃Ta(110)", "rev-vdW-DF2": 0.61, "r²SCAN+rVV10": 0.83, "optB88-vdW": 0.52, "RPBE": 1.62}, {"member": "Al₃Ti(110)", "rev-vdW-DF2": 0.75, "r²SCAN+rVV10": 0.95, "optB88-vdW": 0.66, "RPBE": 1.78}, {"member": "C49-TiSi₂(021)", "rev-vdW-DF2": 0.66, "r²SCAN+rVV10": 0.82, "optB88-vdW": 0.61, "RPBE": 1.9}, {"member": "C54-TiSi₂(111)", "rev-vdW-DF2": 0.96, "r²SCAN+rVV10": 1.14, "optB88-vdW": 0.92, "RPBE": 2.11}, {"member": "C54-TiSi₂(131)", "rev-vdW-DF2": 0.68, "r²SCAN+rVV10": 0.93, "optB88-vdW": 0.57, "RPBE": 1.68}, {"member": "CoAl(110)", "rev-vdW-DF2": 1.2, "r²SCAN+rVV10": 1.28, "optB88-vdW": 1.16, "RPBE": 2.47}, {"member": "CoSi(100)", "rev-vdW-DF2": 0.76, "r²SCAN+rVV10": 0.9, "optB88-vdW": 0.69, "RPBE": 1.93}, {"member": "CoSi₂(110)", "rev-vdW-DF2": 0.66, "r²SCAN+rVV10": 0.74, "optB88-vdW": 0.61, "RPBE": 1.93}, {"member": "CoSi₂(111)", "rev-vdW-DF2": 0.95, "r²SCAN+rVV10": 1.0, "optB88-vdW": 0.92, "RPBE": 2.14}, {"member": "CsCl-type RuSi(110)", "rev-vdW-DF2": 1.49, "r²SCAN+rVV10": 1.71, "optB88-vdW": 1.39, "RPBE": 2.69}, {"member": "Cu(111)", "rev-vdW-DF2": 1.94, "r²SCAN+rVV10": 1.95, "optB88-vdW": 1.87, "RPBE": 3.16}, {"member": "D0₂₃-ZrAl₃(110)", "rev-vdW-DF2": 0.26, "r²SCAN+rVV10": 0.42, "optB88-vdW": 0.18, "RPBE": 1.29}, {"member": "HfN(100)", "rev-vdW-DF2": 0.61, "r²SCAN+rVV10": 0.6, "optB88-vdW": 0.42, "RPBE": 1.51}, {"member": "HfSi(210)", "rev-vdW-DF2": 0.99, "r²SCAN+rVV10": 1.24, "optB88-vdW": 0.87, "RPBE": 1.94}, {"member": "Ir(111)", "rev-vdW-DF2": 1.17, "r²SCAN+rVV10": 1.2, "optB88-vdW": 1.16, "RPBE": 2.56}, {"member": "IrAl(110)", "rev-vdW-DF2": 1.36, "r²SCAN+rVV10": 1.51, "optB88-vdW": 1.31, "RPBE": 2.59}, {"member": "IrSi(011)", "rev-vdW-DF2": 0.75, "r²SCAN+rVV10": 0.83, "optB88-vdW": 0.68, "RPBE": 1.71}, {"member": "Mo(110)", "rev-vdW-DF2": 0.54, "r²SCAN+rVV10": 0.66, "optB88-vdW": 0.49, "RPBE": 1.81}, {"member": "Mo(111)", "rev-vdW-DF2": 0.52, "r²SCAN+rVV10": 0.58, "optB88-vdW": 0.47, "RPBE": 1.78}, {"member": "Mo(321)", "rev-vdW-DF2": 0.02, "r²SCAN+rVV10": 0.1, "optB88-vdW": -0.05, "RPBE": 1.08}, {"member": "Mo₃Si(110)", "rev-vdW-DF2": 0.97, "r²SCAN+rVV10": 1.2, "optB88-vdW": 0.92, "RPBE": 2.16}, {"member": "Mo₅Si₃(110)", "rev-vdW-DF2": 0.56, "r²SCAN+rVV10": 0.76, "optB88-vdW": 0.48, "RPBE": 1.82}, {"member": "NbSi₂(10-12)", "rev-vdW-DF2": 0.54, "r²SCAN+rVV10": 0.69, "optB88-vdW": 0.5, "RPBE": 1.75}, {"member": "NiAl(100)", "rev-vdW-DF2": 0.38, "r²SCAN+rVV10": 0.53, "optB88-vdW": 0.29, "RPBE": 1.44}, {"member": "NiAl(110)", "rev-vdW-DF2": 1.47, "r²SCAN+rVV10": 1.7, "optB88-vdW": 1.35, "RPBE": 2.61}, {"member": "NiSi(010)", "rev-vdW-DF2": 0.68, "r²SCAN+rVV10": 0.74, "optB88-vdW": 0.63, "RPBE": 1.96}, {"member": "NiSi(111)", "rev-vdW-DF2": 0.65, "r²SCAN+rVV10": 0.75, "optB88-vdW": 0.56, "RPBE": 1.65}, {"member": "NiSi₂(111)", "rev-vdW-DF2": 0.87, "r²SCAN+rVV10": 1.0, "optB88-vdW": 0.78, "RPBE": 1.89}, {"member": "Ni₂Al₃(10-11)", "rev-vdW-DF2": 0.33, "r²SCAN+rVV10": 0.5, "optB88-vdW": 0.25, "RPBE": 1.29}, {"member": "Pt(111)", "rev-vdW-DF2": 1.49, "r²SCAN+rVV10": 1.51, "optB88-vdW": 1.47, "RPBE": 2.89}, {"member": "PtSi(011)", "rev-vdW-DF2": 0.48, "r²SCAN+rVV10": 0.5, "optB88-vdW": 0.4, "RPBE": 1.41}, {"member": "Rh(111)", "rev-vdW-DF2": 1.13, "r²SCAN+rVV10": 1.17, "optB88-vdW": 1.1, "RPBE": 2.51}, {"member": "RhAl(110)", "rev-vdW-DF2": 1.35, "r²SCAN+rVV10": 1.49, "optB88-vdW": 1.28, "RPBE": 2.56}, {"member": "Ru(0001)", "rev-vdW-DF2": 0.88, "r²SCAN+rVV10": 0.95, "optB88-vdW": 0.87, "RPBE": 2.27}, {"member": "RuAl(100)", "rev-vdW-DF2": 0.83, "r²SCAN+rVV10": 1.15, "optB88-vdW": 0.73, "RPBE": 1.8}, {"member": "RuAl(110)", "rev-vdW-DF2": 1.25, "r²SCAN+rVV10": 1.42, "optB88-vdW": 1.21, "RPBE": 2.53}, {"member": "ScSi(010)", "rev-vdW-DF2": 0.72, "r²SCAN+rVV10": 0.93, "optB88-vdW": 0.58, "RPBE": 1.65}, {"member": "TaSi₂(10-12)", "rev-vdW-DF2": 0.6, "r²SCAN+rVV10": 0.73, "optB88-vdW": 0.56, "RPBE": 1.83}, {"member": "TiN(100)", "rev-vdW-DF2": 1.26, "r²SCAN+rVV10": 1.32, "optB88-vdW": 1.1, "RPBE": 2.24}, {"member": "TiSi(210)", "rev-vdW-DF2": 1.04, "r²SCAN+rVV10": 1.27, "optB88-vdW": 0.98, "RPBE": 2.21}, {"member": "Ti₅Si₃(0001)", "note": "It has no spin in r²SCAN+rVV10, which would make the slab a stronger magnet. Its energy includes rev-vdW-DF2's change with spin less the clean slab's, of -0.04 eV. It had the program's warning on its electronic state: unconfirmed state.", "rev-vdW-DF2": 0.17, "r²SCAN+rVV10": 0.3, "optB88-vdW": 0.19, "RPBE": 1.61}, {"member": "W(110)", "rev-vdW-DF2": 0.48, "r²SCAN+rVV10": 0.57, "optB88-vdW": 0.46, "RPBE": 1.77}, {"member": "ZrSi₂(021)", "rev-vdW-DF2": 0.46, "r²SCAN+rVV10": 0.63, "optB88-vdW": 0.42, "RPBE": 1.7}, {"member": "hexagonal MoSi₂(10-11)", "rev-vdW-DF2": 0.8, "r²SCAN+rVV10": 0.92, "optB88-vdW": 0.78, "RPBE": 1.94}, {"member": "tetragonal MoSi₂(110)", "rev-vdW-DF2": 1.07, "r²SCAN+rVV10": 1.37, "optB88-vdW": 1.0, "RPBE": 2.19}, {"member": "tetragonal MoSi₂(112)", "rev-vdW-DF2": 0.63, "r²SCAN+rVV10": 0.79, "optB88-vdW": 0.54, "RPBE": 1.52}, {"member": "tetragonal WSi₂(112)", "rev-vdW-DF2": 0.57, "r²SCAN+rVV10": 0.71, "optB88-vdW": 0.48, "RPBE": 1.47}, {"member": "β-Mo₂N(001)", "rev-vdW-DF2": 0.8, "r²SCAN+rVV10": 0.91, "optB88-vdW": 0.71, "RPBE": 2.11}, {"member": "γ-TiAl(110)", "rev-vdW-DF2": 0.91, "r²SCAN+rVV10": 1.16, "optB88-vdW": 0.82, "RPBE": 1.96}, {"member": "δ-Ni₂Si(100)", "rev-vdW-DF2": 0.96, "r²SCAN+rVV10": 1.08, "optB88-vdW": 0.89, "RPBE": 2.21}, {"member": "ε-TaN(10-11)", "rev-vdW-DF2": 0.05, "r²SCAN+rVV10": 0.14, "optB88-vdW": -0.08, "RPBE": 1.12}, {"member": "η₂-CuAl(001)", "rev-vdW-DF2": 0.72, "r²SCAN+rVV10": 0.99, "optB88-vdW": 0.58, "RPBE": 1.76}, {"member": "θ-CuAl₂(001)", "rev-vdW-DF2": 0.85, "r²SCAN+rVV10": 0.89, "optB88-vdW": 0.76, "RPBE": 1.88}, {"member": "θ-CuAl₂(101)", "rev-vdW-DF2": 0.79, "r²SCAN+rVV10": 0.84, "optB88-vdW": 0.7, "RPBE": 1.85}], "agreement": {"margin": 0.05, "all methods but RPBE": {"on_each_member's_sign": {"agree": 53, "disagree": 1, "too_close_to_tell": 1}, "on_each_pair's_order": {"agree": 1236, "disagree": 33, "too_close_to_tell": 216}}, "all methods": {"on_each_member's_sign": {"agree": 53, "disagree": 1, "too_close_to_tell": 1}, "on_each_pair's_order": {"agree": 1111, "disagree": 132, "too_close_to_tell": 242}}, "r²SCAN+rVV10 against rev-vdW-DF2": {"on_each_member's_sign": {"agree": 53, "disagree": 0, "too_close_to_tell": 2}, "on_each_pair's_order": {"agree": 1277, "disagree": 20, "too_close_to_tell": 188}, "mean_difference": 0.138, "mean_absolute_difference_as_percent_of_the_mean_size": 17.0, "mean_absolute_difference_in_changes_between_members_as_percent_of_their_mean_size": 21.6}, "optB88-vdW against rev-vdW-DF2": {"on_each_member's_sign": {"agree": 53, "disagree": 0, "too_close_to_tell": 2}, "on_each_pair's_order": {"agree": 1319, "disagree": 4, "too_close_to_tell": 162}, "mean_difference": -0.0724, "mean_absolute_difference_as_percent_of_the_mean_size": 9.0, "mean_absolute_difference_in_changes_between_members_as_percent_of_their_mean_size": 10.4}, "RPBE against rev-vdW-DF2": {"on_each_member's_sign": {"agree": 53, "disagree": 0, "too_close_to_tell": 2}, "on_each_pair's_order": {"agree": 1192, "disagree": 81, "too_close_to_tell": 212}, "mean_difference": 1.14, "mean_absolute_difference_as_percent_of_the_mean_size": 140.2, "mean_absolute_difference_in_changes_between_members_as_percent_of_their_mean_size": 40.2}}}]}